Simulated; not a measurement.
{"formula": "BaRhSbO6", "space_group": "P312", "property": "electronic permittivity and Born charges", "method": {"name": "HSE06 perturbation theory, with the ions held, on the structure from r²SCAN, in its magnetic order", "program": "dft", "known_error": "In our tests of HSE06 on 15 magnetic insulators, beside four in which it gave no value or didn't finish, the electronic permittivity was typically 6% from the measured one, and no crystal's mean error was much over 10%, except in two compounds of Eu, whose values were 20 and 51% too high, but no tested crystal had a moment on a 4d or 5d metal."}, "notes": ["The indices and the reflectance, at normal incidence, hold well below the gap and above the vibrations, and the polarisability is by Clausius and Mossotti's relation. A single permittivity is a mean over directions, and the single index and the reflectance follow from the mean electronic permittivity. The principal indices are listed lowest first, and the birefringence is their spread.", "Tensors have x along a and y in the plane of a and b, and a Born tensor is that of the atom at its site's listed position, with a row for each direction of the field.", "The structure's stability wasn't tested in HSE06.", "The values leave out spin–orbit coupling.", "The remaining notes are on the crystal's structure and ground state.", "The magnetic orders were compared without spin–orbit coupling, which is strong on Rh, and can change which is lowest.", "r²SCAN can choose the wrong magnetic order, or give one to a crystal that really has none."], "caution": "Some of these results are doubtful; see the notes after them.", "values": {"electronic_permittivity": 4.67, "refractive_index": 2.16, "principal_refractive_indices": [1.857, 2.298, 2.298], "birefringence": 0.441, "reflectance_below_the_gap": 0.135, "electronic_polarisability_Å3_per_formula_unit": 18.2, "electronic_permittivity_tensor": [[5.28, 0, 0], [0, 5.28, 0], [0, 0, 3.45]], "born_charges_e": [{"site": "Ba", "mean": 3.06, "tensor": [[2.63, 0, 0], [0, 2.63, 0], [0, 0, 3.92]]}, {"site": "Rh", "mean": 4.42, "tensor": [[5.33, 0, 0], [0, 5.33, 0], [0, 0, 2.61]]}, {"site": "Sb", "mean": 4.69, "tensor": [[6.44, 0, 0], [0, 6.44, 0], [0, 0, 1.21]]}, {"site": "O", "mean": -2.03, "tensor": [[-2.31, -0.95, -0.19], [-1.33, -2.49, -0.67], [-0.1, -0.68, -1.29]]}]}, "structure": {"cell": {"a": 5.269, "c": 5.772}, "sites": [["Ba", "1a", 0, 0, 0], ["Rh", "1d", "1/3", "2/3", 0.5], ["Sb", "1f", "2/3", "1/3", 0.5], ["O", "6l", 0.0051, 0.3908, 0.3065]], "relaxed_in": "r²SCAN", "starting_structure": "a calculated one from the Alexandria database"}, "ground_state": {"method": "r²SCAN", "program": "dft", "energy_above_hull_meV_per_atom": 50, "magnetic_order": "antiferromagnetic"}, "notes_on_the_results": {"notes": ["Where the gap without exact exchange is narrow or closed, as it is here, HSE06's electronic permittivity can be far off.", "The remaining notes are on the crystal's structure and ground state.", "Without a U, the gap in r²SCAN of a compound with moments on an open d shell can be several times too narrow."]}, "run_times": {"this_property": ["HSE06 single point (18 atoms, 32 k-points, spin-polarised): 30 s on 16 vCPUs (Intel Xeon).", "HSE06 DFPT permittivity and Born charges with their ground state (18 atoms, 32 k-points, further k-points of its own for the field's response, spin-polarised): 8.6 min on 32 vCPUs (Intel Xeon).", "Together these used 4.7 vCPU-hours."]}}